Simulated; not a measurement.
{"property": "adsorption energy", "adsorbate": "Ni(dmap)2", "adsorbate_name": "bis(1-dimethylamino-2-propoxo)nickel", "adsorbate_formula": "C10H24N2NiO2", "surface": "bare Cu(111)", "series": ["Adsorption of compounds of Ni on bare Cu(111), changing the ligands", "Adsorption of Ni(dmap)2 on the metals, nitrides and oxides that meet in selective deposition, changing the surface"], "definition": "The energy of the slab with one adsorbate, less those of the relaxed clean slab and the free adsorbate, so that a negative one means binding. It has no zero-point, thermal or spin–orbit term.", "method": "Plane-wave PAW DFT, with a dipole correction and Gaussian smearing of 0.2 eV, extrapolated to none. r²SCAN+rVV10 relaxed the slabs at a cutoff of 570 eV with a shifted 2×2 mesh, and their energies are single points with a shifted 3×3 mesh. rev-vdW-DF2 and vdW-DF2 each relaxed the lowest structure and its references again, with no search of its own (so a looser form may be lower in it) and with the slab scaled to its own lattice, at 510 eV (570 for vdW-DF2). The free adsorbate is in a box, at Γ with 0.01 eV of smearing, relaxed from a conformer that the learned potential OrbMol chose. The DFT code's cutoffs are the middle of a smooth edge, and its single points have its search for lower electronic states. Its runs with the adsorbate are spin-polarised, with a free moment.", "slab": "The slab was cut from the bulk crystal, with 4 atomic layers. The lowest 2 are held at the bulk's places. Its pattern was then repeated in a wider cell. Its cell has 108 Cu, and one adsorbate on one side, which is 0.67 per nm².", "search": "The learned potential PET-MAD with D3 and another learned potential proposed poses from 240 starts and 48 further moves. DFT took a few steps in 10 trials, and went on to relax 4. The search was for the whole molecule, and didn't look for its reactions, whose products may lie much lower. Starts were put in contact, so a barrier may lie between the gas and a structure here.", "known_errors": "Against 16 measured energies of NH₃ and small organic molecules on Cu, Ag, Au and Pt, r²SCAN+rVV10 failed our check. It missed them by 0.22 eV on average (31% of their mean), always binding too strongly, and changes between like cases by 0.22 eV (42%). The other methods' errors in the energies were 11% in rev-vdW-DF2, 34% in vdW-DF2 and 55% in RPBE (4 cases). None of those adsorbates had Ni. Against the RPA on its own structures, on Cu, Ru, Mo and TiN, r²SCAN+rVV10 bound molecules more strongly by 0.42 eV on average (44%, in 38 cases), and atoms and radicals by 0.45 eV (12%, in 17). rev-vdW-DF2 did so by 21% and 13%. In 70 random cases, two searches that were at least as thorough as this one differed by over 0.05 eV in five (by up to 1.2 eV, or about 50%), and in a sixth only one of them found a minimum with the molecule whole. So a lower structure is missed in a few per cent or more. In 25 cases, 1.3 to 2 times the area moved the energy by 0.02 eV on average (1%), and 0.19 at most. On ten metallic faces two more held layers moved CO's and O's energies by 0.06 eV on average (2%), and by 0.13 at most.", "doubts": ["Some of these results are doubtful; see the notes after them."], "adsorption_energy_eV": {"r²SCAN+rVV10": -2.2, "rev-vdW-DF2": -1.65, "vdW-DF2": -1.08}, "agreement": "The 3 functionals agree on the sign. They span 1.12 eV, or 51% of r²SCAN+rVV10's value.", "in_r²SCAN+rVV10": {"geometry": {"about": "A bond here is a distance within 0.4 Å of the sum of two covalent radii, or 0.3 Å with H.", "binding": "Its Ni is bonded to 2 Cu of the surface; 2 of its O are each bonded to 1 Cu of the surface; 1 of its N is bonded to 1 Cu of the surface. Within the adsorbate 1 Ni–N bond opened.", "bonds_to_the_surface": {"adsorbate Ni (which had bonds to 2 N and 2 O) to surface Cu": {"ang": [2.41, 2.54], "bond_index_ICOBI": [0.21, 0.17]}, "adsorbate O (which had bonds to 1 C and 1 Ni) to surface Cu": {"ang": [1.97, 2.0], "bond_index_ICOBI": [0.18, 0.18]}, "adsorbate N (which had bonds to 3 C and 1 Ni) to surface Cu": {"ang": [2.27], "bond_index_ICOBI": [0.15]}}, "height_of_its_lowest_O_over_the_outermost_Cu_ang": 2.04, "its_most_changed_bonds_free_and_adsorbed_ang": {"Ni–N": [[1.919, 3.806], [1.919, 2.113]], "Ni–O": [[1.832, 1.894], [1.832, 1.889]], "C–O": [[1.393, 1.419], [1.393, 1.411]]}, "largest_move_in_the_slab_but_for_H_ang": {"Cu": 0.24}, "shortest_distance_to_its_periodic_images_ang": 4.35}, "parts_of_the_energy_eV": {"straining_the_slab": 0.26, "straining_the_adsorbate": 2.71, "between_its_periodic_images_without_the_slab": -0.01, "joining_the_two_in_those_shapes": -5.16}, "rVV10's_term_within_the_whole_eV": -1.17, "bader_charges_e": {"net_on_the_adsorbate's_atoms": -0.4, "at_its_closest_bonds_before_and_after": {"adsorbate Ni (which had bonds to 2 N and 2 O)": [0.94, 0.73], "adsorbate O (which had bonds to 1 C and 1 Ni)": [-1.13, -1.15], "adsorbate N (which had bonds to 3 C and 1 Ni)": [-1.0, -1.02], "surface Cu": [-0.03, -0.04]}}, "dipole_of_the_free_adsorbate_debye": 0.5, "work_function_clean_and_covered_eV": [4.94, 3.22], "d_band_centre_of_the_clean_site_from_the_fermi_level_eV": {"Cu": -2.6}, "moments_muB": {"free_adsorbate": 0.0, "clean_slab": 0.0, "slab_with_the_adsorbate": 0.84, "of_which_on_the_adsorbate_by_hirshfeld": 0.85}, "other_relaxed_structures": [{"binding": "Its Ni is bonded to 2 Cu of the surface; 2 of its O are each bonded to 1 Cu of the surface.", "closest_bonds": ["adsorbate Ni (which had bonds to 2 N and 2 O) to surface Cu, 2.48 Å", "adsorbate Ni (which had bonds to 2 N and 2 O) to surface Cu, 2.48 Å"], "spin": "Unlike the main structure, this one was calculated without spin, and wasn't tested for a magnetic state.", "energy_from_the_same_zero_eV": -1.98}, {"binding": "Its Ni is bonded to 3 Cu of the surface; 2 of its O are each bonded to 2 Cu of the surface; 1 of its N is bonded to 1 Cu of the surface. Within the adsorbate 1 Ni–N bond opened.", "closest_bonds": ["adsorbate Ni (which had bonds to 2 N and 2 O) to surface Cu, 2.33 Å", "adsorbate Ni (which had bonds to 2 N and 2 O) to surface Cu, 2.55 Å"], "spin": "Unlike the main structure, this one was calculated without spin, and wasn't tested for a magnetic state.", "energy_from_the_same_zero_eV": -1.97}, {"binding": "Its H is near enough to the surface's Cu for a long or partial bond.", "closest_bonds": ["adsorbate H (which had bonds to 1 C) to surface Cu, 2.20 Å"], "spin": "Unlike the main structure, this one was calculated without spin, and wasn't tested for a magnetic state.", "energy_from_the_same_zero_eV": -1.32}], "structure": {"about": "In Å, from the slab's nearest atom, with z along the outward normal.", "cell_ang": [[13.081, 0.0, 0.0], [-6.541, 11.329, 0.0], [0.0, 0.0, 30.0]], "adsorbate": ["Ni -1.27 1.90 1.93", "O -1.74 3.73 1.98", "C -2.53 4.05 3.11", "C -3.27 5.36 2.96", "C -3.48 2.90 3.36", "N -2.72 1.64 3.45", "C -2.10 1.51 4.78", "C -3.60 0.48 3.24", "H -1.85 4.15 3.97", "H -4.05 5.29 2.20", "H -3.74 5.66 3.90", "H -2.58 6.15 2.66", "H -4.15 2.82 2.50", "H -4.09 3.04 4.26", "H -2.85 1.62 5.57", "H -1.33 2.28 4.91", "H -1.64 0.53 4.87", "H -4.14 0.60 2.29", "H -3.00 -0.43 3.18", "H -4.33 0.39 4.06", "O -0.36 0.24 1.93", "C 0.39 -0.18 3.04", "C 0.03 -1.61 3.40", "C 1.90 -0.09 2.86", "N 2.45 1.19 2.36", "C 3.88 1.19 2.68", "C 1.85 2.35 3.04", "H 0.14 0.48 3.89", "H -1.04 -1.69 3.59", "H 0.57 -1.96 4.28", "H 0.26 -2.27 2.56", "H 2.35 -0.31 3.85", "H 2.25 -0.88 2.17", "H 4.35 2.09 2.28", "H 4.03 1.17 3.77", "H 4.37 0.32 2.24", "H 2.35 3.26 2.69", "H 0.79 2.44 2.78", "H 1.96 2.27 4.13"], "nearest_atoms_of_the_slab": ["Cu 0.00 0.00 0.00", "Cu -2.20 3.81 0.04", "Cu 2.23 1.30 0.11", "Cu 2.21 -1.27 -0.15", "Cu -4.39 5.06 -0.15", "Cu -2.24 1.27 -0.18", "Cu 4.39 -0.01 -0.18", "Cu 4.39 2.57 -0.16", "Cu -4.38 0.01 -0.14", "Cu 0.02 2.54 -0.15", "Cu -4.40 2.54 -0.14", "Cu 0.00 -2.52 -0.14", "Cu -2.17 6.34 -0.14", "Cu 2.20 3.82 -0.14", "Cu 0.03 5.08 -0.13", "Cu -2.21 -1.26 -0.14", "Cu -4.36 7.57 -0.14", "Cu 6.54 1.28 -0.14", "Cu 4.37 -2.50 -0.12", "Cu -6.55 6.31 -0.12", "Cu 6.55 -1.24 -0.12", "Cu 6.54 3.80 -0.12", "Cu 4.36 5.06 -0.12"]}}, "as_the_other_functionals_relaxed_it": {"rev-vdW-DF2": {"lattice_longer_by_percent": 1.3, "bond_from_its_Ni_to_Cu_ang": 2.43}, "vdW-DF2": {"lattice_longer_by_percent": 5.4, "binding": "Its Ni is bonded to 2 Cu of the surface; 2 of its O are each bonded to 1 Cu of the surface. Within the adsorbate 1 Ni–N bond opened.", "bond_from_its_Ni_to_Cu_ang": 2.53}}, "orbital_levels_from_the_vacuum_eV": {"about": "An empty level within 1.2 eV of the vacuum is left out.", "r²SCAN+rVV10": {"free_adsorbate": {"highest_filled": -3.33, "lowest_empty": -1.29}}}, "notes_on_the_results": {"doubts": ["It counts as whole, but has 1 Ni–N bond stretched by over 18%, and so has gone part of the way to a reaction."]}, "runs_below": "They are those on the slab with its adsorbate, and any that ran out of memory. The references' had like inputs, and are left out with their warnings. The first steps were stopped after six on purpose, which the DFT code can call a failure.", "run_times": ["relaxations with a learned potential, and not DFT (147 atoms): 52 s on one shared H100.", "search for poses with the learned potential PET-MAD-S 1.6.0 and D3 (147 atoms): 1,749 s on 16 vCPUs (AMD EPYC).", "run in the DFT code that needed more memory, 8 runs: 24 to 552 s each on 8 vCPUs (AMD EPYC, Intel Xeon).", "r²SCAN+rVV10 first steps from several poses in the DFT code, 3 runs (147 atoms): 1,221 to 2,210 s each on 16 vCPUs (AMD EPYC).", "r²SCAN+rVV10 relaxation, 5 runs (147 atoms): 187 to 1,800 s each on 16 vCPUs (AMD EPYC, Intel Xeon).", "r²SCAN+rVV10 single point, 2 runs (147 atoms): 1,588 to 2,098 s each on 32 vCPUs (AMD EPYC).", "r²SCAN+rVV10 single point, 3 runs (147 atoms): 825 to 1,033 s each on 16 vCPUs (AMD EPYC).", "rev-vdW-DF2 relaxation (147 atoms): 1,322 s on 16 vCPUs (AMD EPYC).", "rev-vdW-DF2 single point (147 atoms): 230 s on 32 vCPUs (AMD EPYC).", "vdW-DF2 relaxation (147 atoms): 2,229 s on 16 vCPUs (AMD EPYC).", "vdW-DF2 single point (147 atoms): 696 s on 60 vCPUs (AMD EPYC)."]}